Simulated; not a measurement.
{"formula": "CaSiO3", "space_group": "P-1", "property": "shifts of the vibrations at Γ with pressure", "method": {"name": "harmonic modes at Γ, from force constants by perturbation theory in r²SCAN, in cells with 2% less and more volume, with the shape and atoms relaxed", "program": "The DFT code, with our own scripts for the modes and their slopes", "known_error": "In our tests on 14 insulators without moments, half of 62 measured slopes, all under 10 cm⁻¹ per GPa, were met within 0.4, and nine in ten within 1.1."}, "notes": ["A Grüneisen parameter is −d ln ν/d ln V, and a slope is that times the frequency over the bulk modulus, both at zero pressure and 0 K.", "In our tests, two codes' Grüneisen parameters differed by up to 0.15 for lines above 170 cm⁻¹, and mostly by up to 0.4 for those from 90 to 150, and none under 90 was compared. For a line near 90 cm⁻¹ that pressure softens fast, they were −5.9 and −4.4.", "Polar modes are taken at their transverse frequencies.", "The cell's angles change too, so the axes' changes needn't add up to the volume's.", "The remaining notes are on the crystal's structure and ground state.", "A real form can lie above another if it is made at high pressure or temperature. DFT can also misrank two forms, as r²SCAN puts rutile above anatase, and hcp Co above bcc.", "The gap in r²SCAN is typically 20 to 30% too narrow, by our tests."], "structure": {"cell": {"a": 6.654, "b": 6.696, "c": 9.274, "alpha": 69.76, "beta": 83.46, "gamma": 75.98}, "sites": [["Ca", "2i", 0.074, 0.4217, 0.3353], ["Ca", "2i", 0.2378, 0.2553, 0.0006], ["Ca", "2i", 0.4098, 0.768, 0.3525], ["Si", "2i", 0.0432, 0.0218, 0.6986], ["Si", "2i", 0.2704, 0.7737, 0.9844], ["Si", "2i", 0.3929, 0.6609, 0.7063], ["O", "2i", 0.0428, 0.7306, 0.4037], ["O", "2i", 0.1282, 0.6002, 0.0602], ["O", "2i", 0.1367, 0.0044, 0.8627], ["O", "2i", 0.1394, 0.1107, 0.2641], ["O", "2i", 0.2454, 0.9011, 0.6133], ["O", "2i", 0.2677, 0.471, 0.7432], ["O", "2i", 0.3858, 0.8434, 0.0947], ["O", "2i", 0.4124, 0.3836, 0.4058], ["O", "2i", 0.4537, 0.6899, 0.8648]], "relaxed_in": "r²SCAN", "starting_structure": "a measured one from the Crystallography Open Database"}, "values": {"highest_mode_slope_cm-1_per_GPa": 6.6, "highest_mode_gruneisen_parameter": 0.5, "least_gruneisen_parameter_of_modes_from_50_cm-1": 0.1, "modes": [{"frequency_cm-1": 80, "symmetry": "Ag", "allowed_in": "Raman", "gruneisen_parameter": 2.4, "slope_cm-1_per_GPa": 2.4, "kinetic_energy_and_motion": "Ca 41%, O 40%, Si 20%"}, {"frequency_cm-1": 91, "symmetry": "Au", "allowed_in": "infrared", "gruneisen_parameter": 2.1, "slope_cm-1_per_GPa": 2.4, "kinetic_energy_and_motion": "Ca 53%, O 37%"}, {"frequency_cm-1": 101, "symmetry": "Ag", "allowed_in": "Raman", "gruneisen_parameter": 2.3, "slope_cm-1_per_GPa": 2.9, "kinetic_energy_and_motion": "O 41%, Ca 37%, Si 22%"}, {"frequency_cm-1": 111, "symmetry": "Ag", "allowed_in": "Raman", "gruneisen_parameter": 2.0, "slope_cm-1_per_GPa": 2.8, "kinetic_energy_and_motion": "O 38%, Ca 37%, Si 25%"}, {"frequency_cm-1": 130, "symmetry": "Ag", "allowed_in": "Raman", "gruneisen_parameter": 0.1, "slope_cm-1_per_GPa": 0.2, "kinetic_energy_and_motion": "Ca 55%, O 34%"}, {"frequency_cm-1": 135, "symmetry": "Au", "allowed_in": "infrared", "gruneisen_parameter": 0.7, "slope_cm-1_per_GPa": 1.3, "kinetic_energy_and_motion": "O 42%, Ca 41%, Si 16%"}, {"frequency_cm-1": 147, "symmetry": "Ag", "allowed_in": "Raman", "gruneisen_parameter": 0.8, "slope_cm-1_per_GPa": 1.5, "kinetic_energy_and_motion": "O 54%, Ca 33%"}, {"frequency_cm-1": 148, "symmetry": "Au", "allowed_in": "infrared", "gruneisen_parameter": 0.5, "slope_cm-1_per_GPa": 1.0, "kinetic_energy_and_motion": "Ca 53%, O 31%, Si 15%"}, {"frequency_cm-1": 150, "symmetry": "Ag", "allowed_in": "Raman", "gruneisen_parameter": 1.3, "slope_cm-1_per_GPa": 2.4, "kinetic_energy_and_motion": "Ca 61%, O 25%"}, {"frequency_cm-1": 154, "symmetry": "Au", "allowed_in": "infrared", "gruneisen_parameter": 0.7, "slope_cm-1_per_GPa": 1.3, "kinetic_energy_and_motion": "Ca 74%, O 19%"}, {"frequency_cm-1": 161, "symmetry": "Ag", "allowed_in": "Raman", "gruneisen_parameter": 0.3, "slope_cm-1_per_GPa": 0.6, "kinetic_energy_and_motion": "Ca 63%, O 24%"}, {"frequency_cm-1": 168, "symmetry": "Au", "allowed_in": "infrared", "gruneisen_parameter": 0.8, "slope_cm-1_per_GPa": 1.8, "kinetic_energy_and_motion": "O 55%, Ca 34%"}, {"frequency_cm-1": 177, "symmetry": "Au", "allowed_in": "infrared", "gruneisen_parameter": 2.07, "slope_cm-1_per_GPa": 4.6, "kinetic_energy_and_motion": "Ca 49%, O 40%"}, {"frequency_cm-1": 179, "symmetry": "Ag", "allowed_in": "Raman", "gruneisen_parameter": 1.8, "slope_cm-1_per_GPa": 4.0, "kinetic_energy_and_motion": "Ca 77%, O 16%"}, {"frequency_cm-1": 185, "symmetry": "Ag", "allowed_in": "Raman", "gruneisen_parameter": 0.91, "slope_cm-1_per_GPa": 2.1, "kinetic_energy_and_motion": "Ca 45%, O 42%"}, {"frequency_cm-1": 191, "symmetry": "Au", "allowed_in": "infrared", "gruneisen_parameter": 1.55, "slope_cm-1_per_GPa": 3.7, "kinetic_energy_and_motion": "O 55%, Ca 38%"}, {"frequency_cm-1": 195, "symmetry": "Au", "allowed_in": "infrared", "gruneisen_parameter": 1.44, "slope_cm-1_per_GPa": 3.5, "kinetic_energy_and_motion": "O 50%, Ca 45%"}, {"frequency_cm-1": 199, "symmetry": "Au", "allowed_in": "infrared", "gruneisen_parameter": 1.89, "slope_cm-1_per_GPa": 4.7, "kinetic_energy_and_motion": "Ca 52%, O 37%"}, {"frequency_cm-1": 201, "symmetry": "Ag", "allowed_in": "Raman", "gruneisen_parameter": 0.66, "slope_cm-1_per_GPa": 1.7, "kinetic_energy_and_motion": "Ca 62%, O 35%"}, {"frequency_cm-1": 209, "symmetry": "Au", "allowed_in": "infrared", "gruneisen_parameter": 1.18, "slope_cm-1_per_GPa": 3.1, "kinetic_energy_and_motion": "O 55%, Ca 33%"}, {"frequency_cm-1": 211, "symmetry": "Ag", "allowed_in": "Raman", "gruneisen_parameter": 1.64, "slope_cm-1_per_GPa": 4.3, "kinetic_energy_and_motion": "O 55%, Ca 23%, Si 21%"}, {"frequency_cm-1": 217, "symmetry": "Ag", "allowed_in": "Raman", "gruneisen_parameter": 1.39, "slope_cm-1_per_GPa": 3.8, "kinetic_energy_and_motion": "O 48%, Ca 29%, Si 23%"}, {"frequency_cm-1": 218, "symmetry": "Au", "allowed_in": "infrared", "gruneisen_parameter": 1.51, "slope_cm-1_per_GPa": 4.1, "kinetic_energy_and_motion": "O 49%, Ca 45%"}, {"frequency_cm-1": 233, "symmetry": "Ag", "allowed_in": "Raman", "gruneisen_parameter": 1.78, "slope_cm-1_per_GPa": 5.2, "kinetic_energy_and_motion": "O 48%, Ca 46%"}, {"frequency_cm-1": 246, "symmetry": "Au", "allowed_in": "infrared", "gruneisen_parameter": 1.04, "slope_cm-1_per_GPa": 3.2, "kinetic_energy_and_motion": "Ca 68%, O 28%"}, {"frequency_cm-1": 249, "symmetry": "Ag", "allowed_in": "Raman", "gruneisen_parameter": 1.61, "slope_cm-1_per_GPa": 5.0, "kinetic_energy_and_motion": "Ca 67%, O 28%"}, {"frequency_cm-1": 252, "symmetry": "Ag", "allowed_in": "Raman", "gruneisen_parameter": 0.94, "slope_cm-1_per_GPa": 3.0, "kinetic_energy_and_motion": "Ca 52%, O 35%"}, {"frequency_cm-1": 253, "symmetry": "Au", "allowed_in": "infrared", "gruneisen_parameter": 1.74, "slope_cm-1_per_GPa": 5.5, "kinetic_energy_and_motion": "Ca 46%, O 43%"}, {"frequency_cm-1": 266, "symmetry": "Ag", "allowed_in": "Raman", "gruneisen_parameter": 1.2, "slope_cm-1_per_GPa": 4.0, "kinetic_energy_and_motion": "O 79%; bends Si₃O₉ groups"}, {"frequency_cm-1": 273, "symmetry": "Ag", "allowed_in": "Raman", "gruneisen_parameter": 1.71, "slope_cm-1_per_GPa": 5.8, "kinetic_energy_and_motion": "O 55%, Ca 39%"}, {"frequency_cm-1": 275, "symmetry": "Au", "allowed_in": "infrared", "gruneisen_parameter": 1.52, "slope_cm-1_per_GPa": 5.2, "kinetic_energy_and_motion": "O 57%, Ca 29%"}, {"frequency_cm-1": 292, "symmetry": "Au", "allowed_in": "infrared", "gruneisen_parameter": 1.12, "slope_cm-1_per_GPa": 4.1, "kinetic_energy_and_motion": "O 51%, Ca 42%"}, {"frequency_cm-1": 293, "symmetry": "Ag", "allowed_in": "Raman", "gruneisen_parameter": 1.8, "slope_cm-1_per_GPa": 6.6, "kinetic_energy_and_motion": "O 48%, Ca 46%"}, {"frequency_cm-1": 297, "symmetry": "Ag", "allowed_in": "Raman", "gruneisen_parameter": 0.68, "slope_cm-1_per_GPa": 2.5, "kinetic_energy_and_motion": "O 75%, Ca 16%; bends Si₃O₉ groups"}, {"frequency_cm-1": 300, "symmetry": "Au", "allowed_in": "infrared", "gruneisen_parameter": 0.89, "slope_cm-1_per_GPa": 3.4, "kinetic_energy_and_motion": "O 72%, Ca 21%; bends Si₃O₉ groups"}, {"frequency_cm-1": 304, "symmetry": "Ag", "allowed_in": "Raman", "gruneisen_parameter": 0.46, "slope_cm-1_per_GPa": 1.8, "kinetic_energy_and_motion": "O 81%, Si 15%; bends Si₃O₉ groups"}, {"frequency_cm-1": 306, "symmetry": "Au", "allowed_in": "infrared", "gruneisen_parameter": 1.41, "slope_cm-1_per_GPa": 5.4, "kinetic_energy_and_motion": "O 76%, Ca 17%; bends Si₃O₉ groups"}, {"frequency_cm-1": 315, "symmetry": "Au", "allowed_in": "infrared", "gruneisen_parameter": 0.9, "slope_cm-1_per_GPa": 3.5, "kinetic_energy_and_motion": "O 74%; bends Si₃O₉ groups"}, {"frequency_cm-1": 327, "symmetry": "Ag", "allowed_in": "Raman", "gruneisen_parameter": 1.09, "slope_cm-1_per_GPa": 4.5, "kinetic_energy_and_motion": "O 83%; bends Si₃O₉ groups"}, {"frequency_cm-1": 349, "symmetry": "Au", "allowed_in": "infrared", "gruneisen_parameter": 1.0, "slope_cm-1_per_GPa": 4.4, "kinetic_energy_and_motion": "O 87%; bends Si₃O₉ groups"}, {"frequency_cm-1": 349, "symmetry": "Ag", "allowed_in": "Raman", "gruneisen_parameter": 1.12, "slope_cm-1_per_GPa": 4.9, "kinetic_energy_and_motion": "O 87%; bends Si₃O₉ groups"}, {"frequency_cm-1": 357, "symmetry": "Ag", "allowed_in": "Raman", "gruneisen_parameter": 1.27, "slope_cm-1_per_GPa": 5.7, "kinetic_energy_and_motion": "O 89%; bends Si₃O₉ groups"}, {"frequency_cm-1": 367, "symmetry": "Au", "allowed_in": "infrared", "gruneisen_parameter": 0.63, "slope_cm-1_per_GPa": 2.9, "kinetic_energy_and_motion": "O 86%; bends Si₃O₉ groups"}, {"frequency_cm-1": 382, "symmetry": "Ag", "allowed_in": "Raman", "gruneisen_parameter": 0.61, "slope_cm-1_per_GPa": 2.9, "kinetic_energy_and_motion": "O 77%, Si 16%; bends Si₃O₉ groups"}, {"frequency_cm-1": 386, "symmetry": "Au", "allowed_in": "infrared", "gruneisen_parameter": 0.6, "slope_cm-1_per_GPa": 2.9, "kinetic_energy_and_motion": "O 76%, Si 21%; bends Si₃O₉ groups"}, {"frequency_cm-1": 396, "symmetry": "Ag", "allowed_in": "Raman", "gruneisen_parameter": 0.62, "slope_cm-1_per_GPa": 3.1, "kinetic_energy_and_motion": "O 80%, Si 16%; bends Si₃O₉ groups"}, {"frequency_cm-1": 401, "symmetry": "Au", "allowed_in": "infrared", "gruneisen_parameter": 1.09, "slope_cm-1_per_GPa": 5.5, "kinetic_energy_and_motion": "O 83%; bends Si₃O₉ groups"}, {"frequency_cm-1": 417, "symmetry": "Au", "allowed_in": "infrared", "gruneisen_parameter": 0.84, "slope_cm-1_per_GPa": 4.4, "kinetic_energy_and_motion": "O 65%, Si 25%; bends Si₃O₉ groups"}, {"frequency_cm-1": 437, "symmetry": "Ag", "allowed_in": "Raman", "gruneisen_parameter": 0.69, "slope_cm-1_per_GPa": 3.8, "kinetic_energy_and_motion": "O 68%, Si 21%; bends Si₃O₉ groups"}, {"frequency_cm-1": 444, "symmetry": "Ag", "allowed_in": "Raman", "gruneisen_parameter": 0.32, "slope_cm-1_per_GPa": 1.8, "kinetic_energy_and_motion": "O 70%, Si 28%; bends Si₃O₉ groups"}, {"frequency_cm-1": 458, "symmetry": "Au", "allowed_in": "infrared", "gruneisen_parameter": 0.18, "slope_cm-1_per_GPa": 1.0, "kinetic_energy_and_motion": "O 65%, Si 34%; bends Si₃O₉ groups"}, {"frequency_cm-1": 462, "symmetry": "Au", "allowed_in": "infrared", "gruneisen_parameter": 0.19, "slope_cm-1_per_GPa": 1.1, "kinetic_energy_and_motion": "O 74%, Si 21%; bends Si₃O₉ groups"}, {"frequency_cm-1": 466, "symmetry": "Ag", "allowed_in": "Raman", "gruneisen_parameter": 0.34, "slope_cm-1_per_GPa": 2.0, "kinetic_energy_and_motion": "O 76%, Si 23%; bends Si₃O₉ groups"}, {"frequency_cm-1": 475, "symmetry": "Au", "allowed_in": "infrared", "gruneisen_parameter": 0.25, "slope_cm-1_per_GPa": 1.5, "kinetic_energy_and_motion": "O 81%, Si 18%; bends Si₃O₉ groups"}, {"frequency_cm-1": 476, "symmetry": "Ag", "allowed_in": "Raman", "gruneisen_parameter": 0.61, "slope_cm-1_per_GPa": 3.6, "kinetic_energy_and_motion": "O 76%, Si 22%; bends Si₃O₉ groups"}, {"frequency_cm-1": 488, "symmetry": "Au", "allowed_in": "infrared", "gruneisen_parameter": 0.39, "slope_cm-1_per_GPa": 2.4, "kinetic_energy_and_motion": "O 77%, Si 21%; bends Si₃O₉ groups"}, {"frequency_cm-1": 494, "symmetry": "Ag", "allowed_in": "Raman", "gruneisen_parameter": 0.26, "slope_cm-1_per_GPa": 1.6, "kinetic_energy_and_motion": "O 85%; bends Si₃O₉ groups"}, {"frequency_cm-1": 496, "symmetry": "Au", "allowed_in": "infrared", "gruneisen_parameter": 0.42, "slope_cm-1_per_GPa": 2.6, "kinetic_energy_and_motion": "O 76%, Si 21%; bends Si₃O₉ groups"}, {"frequency_cm-1": 503, "symmetry": "Au", "allowed_in": "infrared", "gruneisen_parameter": 0.2, "slope_cm-1_per_GPa": 1.3, "kinetic_energy_and_motion": "O 82%; bends Si₃O₉ groups"}, {"frequency_cm-1": 508, "symmetry": "Ag", "allowed_in": "Raman", "gruneisen_parameter": 0.38, "slope_cm-1_per_GPa": 2.4, "kinetic_energy_and_motion": "O 71%, Si 24%; bends Si₃O₉ groups"}, {"frequency_cm-1": 511, "symmetry": "Ag", "allowed_in": "Raman", "gruneisen_parameter": 0.38, "slope_cm-1_per_GPa": 2.4, "kinetic_energy_and_motion": "O 81%, Si 15%; bends Si₃O₉ groups"}, {"frequency_cm-1": 576, "symmetry": "Au", "allowed_in": "infrared", "gruneisen_parameter": 0.25, "slope_cm-1_per_GPa": 1.8, "kinetic_energy_and_motion": "O 68%, Si 31%; bends Si₃O₉ groups"}, {"frequency_cm-1": 585, "symmetry": "Ag", "allowed_in": "Raman", "gruneisen_parameter": 0.26, "slope_cm-1_per_GPa": 1.9, "kinetic_energy_and_motion": "O 71%, Si 28%; bends Si₃O₉ groups"}, {"frequency_cm-1": 657, "symmetry": "Ag", "allowed_in": "Raman", "gruneisen_parameter": 0.41, "slope_cm-1_per_GPa": 3.4, "kinetic_energy_and_motion": "O 80%, Si 20%; stretches Si–O symmetrically"}, {"frequency_cm-1": 663, "symmetry": "Au", "allowed_in": "infrared", "gruneisen_parameter": 0.39, "slope_cm-1_per_GPa": 3.2, "kinetic_energy_and_motion": "O 80%, Si 20%; stretches Si–O symmetrically"}, {"frequency_cm-1": 696, "symmetry": "Au", "allowed_in": "infrared", "gruneisen_parameter": 0.31, "slope_cm-1_per_GPa": 2.7, "kinetic_energy_and_motion": "O 50%, Si 50%; stretches Si–O"}, {"frequency_cm-1": 740, "symmetry": "Au", "allowed_in": "infrared", "gruneisen_parameter": 0.2, "slope_cm-1_per_GPa": 1.9, "kinetic_energy_and_motion": "O 50%, Si 49%; stretches Si–O"}, {"frequency_cm-1": 746, "symmetry": "Ag", "allowed_in": "Raman", "gruneisen_parameter": 0.28, "slope_cm-1_per_GPa": 2.6, "kinetic_energy_and_motion": "O 51%, Si 48%; stretches Si–O"}, {"frequency_cm-1": 747, "symmetry": "Ag", "allowed_in": "Raman", "gruneisen_parameter": 0.12, "slope_cm-1_per_GPa": 1.1, "kinetic_energy_and_motion": "O 56%, Si 44%; stretches Si–O"}, {"frequency_cm-1": 867, "symmetry": "Au", "allowed_in": "infrared", "gruneisen_parameter": 0.11, "slope_cm-1_per_GPa": 1.2, "kinetic_energy_and_motion": "O 80%, Si 20%; stretches Si–O antisymmetrically"}, {"frequency_cm-1": 868, "symmetry": "Ag", "allowed_in": "Raman", "gruneisen_parameter": 0.1, "slope_cm-1_per_GPa": 1.1, "kinetic_energy_and_motion": "O 80%, Si 20%; stretches Si–O antisymmetrically"}, {"frequency_cm-1": 920, "symmetry": "Ag", "allowed_in": "Raman", "gruneisen_parameter": 0.5, "slope_cm-1_per_GPa": 5.7, "kinetic_energy_and_motion": "O 67%, Si 33%; stretches Si–O"}, {"frequency_cm-1": 924, "symmetry": "Au", "allowed_in": "infrared", "gruneisen_parameter": 0.31, "slope_cm-1_per_GPa": 3.6, "kinetic_energy_and_motion": "O 87%; stretches Si–O"}, {"frequency_cm-1": 932, "symmetry": "Au", "allowed_in": "infrared", "gruneisen_parameter": 0.2, "slope_cm-1_per_GPa": 2.3, "kinetic_energy_and_motion": "O 87%; stretches Si–O"}, {"frequency_cm-1": 935, "symmetry": "Ag", "allowed_in": "Raman", "gruneisen_parameter": 0.32, "slope_cm-1_per_GPa": 3.7, "kinetic_energy_and_motion": "O 82%, Si 18%; stretches Si–O"}, {"frequency_cm-1": 946, "symmetry": "Ag", "allowed_in": "Raman", "gruneisen_parameter": 0.2, "slope_cm-1_per_GPa": 2.4, "kinetic_energy_and_motion": "O 66%, Si 34%; stretches Si–O"}, {"frequency_cm-1": 947, "symmetry": "Au", "allowed_in": "infrared", "gruneisen_parameter": 0.27, "slope_cm-1_per_GPa": 3.2, "kinetic_energy_and_motion": "O 63%, Si 37%; stretches Si–O"}, {"frequency_cm-1": 954, "symmetry": "Ag", "allowed_in": "Raman", "gruneisen_parameter": 0.2, "slope_cm-1_per_GPa": 2.4, "kinetic_energy_and_motion": "O 75%, Si 25%; stretches Si–O"}, {"frequency_cm-1": 958, "symmetry": "Au", "allowed_in": "infrared", "gruneisen_parameter": 0.38, "slope_cm-1_per_GPa": 4.5, "kinetic_energy_and_motion": "O 62%, Si 38%; stretches Si–O"}, {"frequency_cm-1": 969, "symmetry": "Au", "allowed_in": "infrared", "gruneisen_parameter": 0.43, "slope_cm-1_per_GPa": 5.2, "kinetic_energy_and_motion": "O 60%, Si 40%; stretches Si–O"}, {"frequency_cm-1": 979, "symmetry": "Ag", "allowed_in": "Raman", "gruneisen_parameter": 0.46, "slope_cm-1_per_GPa": 5.6, "kinetic_energy_and_motion": "O 62%, Si 38%; stretches Si–O"}, {"frequency_cm-1": 994, "symmetry": "Ag", "allowed_in": "Raman", "gruneisen_parameter": 0.54, "slope_cm-1_per_GPa": 6.7, "kinetic_energy_and_motion": "O 56%, Si 44%; stretches Si–O antisymmetrically"}, {"frequency_cm-1": 995, "symmetry": "Au", "allowed_in": "infrared", "gruneisen_parameter": 0.59, "slope_cm-1_per_GPa": 7.3, "kinetic_energy_and_motion": "O 55%, Si 45%; stretches Si–O antisymmetrically"}, {"frequency_cm-1": 1017, "symmetry": "Au", "allowed_in": "infrared", "gruneisen_parameter": 0.59, "slope_cm-1_per_GPa": 7.5, "kinetic_energy_and_motion": "O 56%, Si 44%; stretches Si–O"}, {"frequency_cm-1": 1037, "symmetry": "Ag", "allowed_in": "Raman", "gruneisen_parameter": 0.54, "slope_cm-1_per_GPa": 7.0, "kinetic_energy_and_motion": "O 57%, Si 43%; stretches Si–O"}, {"frequency_cm-1": 1039, "symmetry": "Au", "allowed_in": "infrared", "gruneisen_parameter": 0.51, "slope_cm-1_per_GPa": 6.7, "kinetic_energy_and_motion": "O 54%, Si 45%; stretches Si–O antisymmetrically"}, {"frequency_cm-1": 1055, "symmetry": "Ag", "allowed_in": "Raman", "gruneisen_parameter": 0.5, "slope_cm-1_per_GPa": 6.6, "kinetic_energy_and_motion": "O 53%, Si 46%; stretches Si–O antisymmetrically"}], "bulk_modulus_GPa": 80, "percent_change_of_axes_for_1_percent_of_volume": {"a": 0.38, "b": 0.36, "c": 0.38}}, "measured": ["Measured on CaSiO3 (perovskite, Pm-3m): bulk modulus 246 GPa (298 K, extrapolated to zero pressure (unquenchable phase), K0' fixed at 4, XRD compression).", "Measured on CaSiO3 (cubic perovskite, Pm-3m): bulk modulus 236 GPa (300 K, isothermal, third-order Birch-Murnaghan fit, P-V equation of state).", "Measured on CaSiO3 (perovskite, Pm-3m): bulk modulus 246 GPa (third-order Birch-Murnaghan fit, X-ray diffraction compression)."], "ground_state": {"method": "r²SCAN", "program": "dft", "energy_above_hull_meV_per_atom": 14, "magnetic_order": "none"}, "notes_on_the_results": {"notes": ["A separate calculation of its harmonic spectrum, by frozen waves, found no imaginary mode at its own wavevectors.", "The remaining notes are on the crystal's structure and ground state.", "The crystal lies 14 meV per atom above another structure of this formula, a measured one (COD 9005777) in space group P-1 too but with its atoms arranged differently."]}, "run_times": {"this_property": ["r²SCAN relaxation in a fixed cell, 11 runs (30 atoms, 120 k-points): from 26 s (4 steps) to 92 s (6 steps) on 16 vCPUs (AMD EPYC), summing to 9.1 min.", "r²SCAN DFPT Γ-point phonons with their ground state, 3 runs (30 atoms, 32 k-points): 58 to 93 s each on 16 vCPUs (AMD EPYC), summing to 3.8 min.", "Together these used 3.4 vCPU-hours."]}}